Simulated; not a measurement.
{"formula": "BaAg2SiTe2Se2", "space_group": "C2", "property": "effective masses", "method": {"name": "r²SCAN+rVV10 without spin–orbit coupling or phonons, as the bare bands' conductivity masses, averaged over each edge's carriers at 300 K", "program": "The DFT code and BoltzTraP2 26.3.1"}, "notes": ["A carrier's mass is the harmonic mean over directions.", "The distance to the next band is the least at one k-point, among the states within 0.1 eV of the edge.", "Coordinates of k are in the reciprocal axes of the conventional cell.", "The remaining notes are on the crystal's structure and ground state.", "r²SCAN+rVV10 puts Cu's and Ag's filled d levels too high, so such a compound's gap is typically 0.6 to 1.1 eV too narrow, and can close."], "caution": "Some of these results are doubtful; see the notes after them.", "values": {"electron_mass_mₑ": 0.44, "electron_masses_by_direction_mₑ": {"at 16° from the normal to the bc plane": 0.34, "along b": 0.49, "at 16° from c": 0.54}, "electron_density_of_states_mass_mₑ": 0.43, "effective_density_of_conduction_states_at_300_K_per_cm3": 7.1e+18, "conduction_bottom_at": "zone-boundary point k = (1, 0, 0)", "distance_to_the_next_conduction_band_eV": 1.51, "hole_mass_mₑ": 0.32, "hole_masses_by_direction_mₑ": {"at 8° from the normal to the ab plane": 0.23, "along b": 0.29, "at 8° from a": 0.63}, "hole_density_of_states_mass_mₑ": 0.33, "effective_density_of_valence_states_at_300_K_per_cm3": 4.8e+18, "valence_top_at": "zone-boundary point k = (1, 0, 0)", "distance_to_the_next_valence_band_eV": 1.53}, "structure": {"cell": {"a": 11.033, "b": 7.252, "c": 7.375, "beta": 129.48}, "sites": [["Ag", "4c", 0.1809, 0, 0.6712], ["Ba", "2a", 0, 0.0465, 0], ["Si", "2b", 0, 0.4889, 0.5], ["Te", "4c", 0.1448, 0.6968, 0.8532], ["Se", "4c", 0.1678, 0.3163, 0.4889]], "relaxed_in": "r²SCAN+rVV10", "starting_structure": "a calculated one from the Open Quantum Materials Database"}, "ground_state": {"method": "r²SCAN+rVV10", "program": "dft", "energy_above_hull_meV_per_atom": 47, "magnetic_order": "none"}, "notes_on_the_results": {"notes": ["The gap of these bands, 0.40 eV, is well under HSE06's with spin–orbit coupling, 0.82, so a light band's mass is probably too light."], "on_the_method": {"known_error": "These bands' gap is far from HSE06's, which our tests don't cover, and a light band's mass can then be off by a factor of two or more."}}, "run_times": {"this_property": ["r²SCAN+rVV10 single point with band energies, 6 runs (8 atoms, 105 k-points): from 18 s (bands at 70 k-points) to 39 s (bands at 320 k-points) on 16 vCPUs (Intel Xeon), summing to 3.1 min.", "BoltzTraP2, band interpolation and Boltzmann transport (8 atoms, 2 bands, 597 irreducible k-points): 26 s on 4 vCPUs (AMD EPYC).", "Together these used 51 vCPU-minutes."]}}